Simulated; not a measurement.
{"formula": "YZrFe8B2", "space_group": "P6/mmm", "property": "plasma frequency and Fermi velocity", "method": {"name": "r²SCAN", "program": "The DFT code and BoltzTraP2 26.3.1", "known_error": "In our tests on 28 metals, its plasma frequencies missed the measured ones by 13% in the median and were mostly too high, most of all in the magnets Fe and FeSn, at 1.7 and 2.6 times the measured."}, "notes": ["BoltzTraP2 interpolated the bands from 280 irreducible k-points. The sums over the Fermi surface are at 300 K, without spin–orbit coupling. The plasma frequency is Drude's, unscreened. All electrons are taken to have one mean free path λ, which isn't calculated. Correlations that make electrons heavier are left out.", "These are the figures of the magnetic order that is given, and can change much with that order.", "The remaining notes are on the crystal's structure and ground state.", "r²SCAN puts the magnetic metals Cr, Fe and Co too low in energy beside many of their compounds, so one that has been made can seem unstable, most of all where that element is among its competing phases.", "r²SCAN can give a metal moments that are too large, or that the real one lacks, and can choose the wrong order."], "values": {"plasma_frequency_eV": 3.47, "rms_fermi_velocity_1e5_m_per_s": 3.34, "resistivity_times_mean_free_path_1e-16_ohm_m2": 15.6, "lowest_plasma_frequency_eV": 3.06, "highest_plasma_frequency_eV": 4.17, "resistivity_times_mean_free_path_along_best_axis_1e-16_ohm_m2": 13.7, "resistivity_times_mean_free_path_along_worst_axis_1e-16_ohm_m2": 16.8, "spin_polarisation_of_current_percent": 37}, "structure": {"cell": {"a": 4.998, "c": 7.045}, "sites": [["Y", "1a", 0, 0, 0], ["Zr", "1b", 0, 0, 0.5], ["Fe", "2c", "1/3", "2/3", 0], ["Fe", "6i", 0.5, 0, 0.2865], ["B", "2d", "1/3", "2/3", 0.5]], "relaxed_in": "r²SCAN", "starting_structure": "a calculated one, made by putting other elements into a structure from the Materials Project or the Crystallography Open Database and relaxing it with the learned potential PET-OMat"}, "ground_state": {"method": "r²SCAN", "program": "dft", "energy_above_hull_meV_per_atom": 104, "magnetic_order": "ferrimagnetic"}, "notes_on_the_results": {"notes": ["The plasma frequency is 3.06 eV in the ab plane and 4.17 along c, with a root mean square of 3.47.", "The resistivity times λ is 16.8 × 10⁻¹⁶ Ω m² in the ab plane and 13.7 along c, with a harmonic mean of 15.6.", "The mean plasma frequency is 2.87 eV for the majority spin and 1.94 eV for the minority spin, which add in squares. In these sums the two spins have 0.23 and 0.30 states per eV and atom, with root-mean-square velocities of 4.18 and 2.50 × 10⁵ m/s. With one relaxation time, the current's spin polarisation is 37%, in favour of the majority spin."]}, "run_times": {"this_property": ["r²SCAN single point with band energies, 5 runs (12 atoms, 800 k-points, spin-polarised): from 10 s (bands at 56 k-points) to 53 s (bands at 320 k-points) on 16 vCPUs, summing to 2.2 min.", "BoltzTraP2, band interpolation and Boltzmann transport, 3 runs (12 atoms, 13 bands): from 6 s (56 irreducible k-points) to 8 s (280 irreducible k-points) on 4 vCPUs (AMD EPYC), summing to 22 s.", "Together these used 36 vCPU-minutes."]}}